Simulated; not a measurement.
{"formula": "TaNiPt2", "space_group": "Pmmn", "property": "relaxed structure and formation energy", "method": {"name": "r²SCAN", "program": "dft", "known_error": "On alloys and other crystals with few anions or none in our tests, it missed measured formation enthalpies by 0.05 eV per atom and volumes by 1.5% on average. Its competing phases and elements may have used any of our builds. Put on one zero, their energies agreed within 0.13 meV per atom in nine of ten, but about one magnetic run in fifty ended in another state."}, "notes": ["A learned potential took the relaxation's first steps, and DFT finished it. No distortion of lower symmetry was looked for, except any that an order of spins or orbitals brings, so the crystal may be unstable against one.", "The values with spin–orbit coupling rest on a further run, with no atom moved. All the others leave it out.", "The hull is built from a list of measured and predicted phases of these elements, in the same method. Most of those were relaxed by a learned potential and then loosely by DFT, which in a few left the potential's cell as it was.", "In our tests the cohesive energies of 22 transition metals missed by 0.4 eV per atom on average, and a compound carries its elements' errors in proportion.", "The states at the Fermi level are averaged over about 0.1 eV.", "The formation energy is relative to bcc Ta, ferromagnetic fcc Ni and fcc Pt.", "Our list of phases has no other structure of this formula, so none was compared."], "structure": {"origin_choice": 2, "cell": {"a": 4.441, "b": 5.431, "c": 4.802}, "sites": [["Ta", "2a", 0.25, 0.25, 0.1534], ["Ni", "2b", 0.25, 0.75, 0.1662], ["Pt", "4e", 0.25, 0.001, 0.6747]], "relaxed_in": "r²SCAN", "before_relaxation": {"source": "a calculated one, made by putting other elements into a structure from the Materials Project or the Crystallography Open Database and relaxing it with the learned potential PET-OMat", "space_group": "Pmmn", "origin_choice": 2, "cell": {"a": 4.474, "b": 5.457, "c": 4.834}, "sites": [["Ta", "2a", 0.25, 0.25, 0.1532], ["Ni", "2b", 0.25, 0.75, 0.1678], ["Pt", "4e", 0.25, 0.0006, 0.6748]]}}, "values": {"formation_energy_eV_per_atom": -0.699, "energy_above_hull_meV_per_atom": 0, "cohesive_energy_eV_per_atom": 6.69, "band_gap_eV": 0.0, "states_at_fermi_level_per_eV_per_atom": 0.47, "unenhanced_sommerfeld_coefficient_mJ_per_K2_per_mol_of_atoms": 1.12, "density_g_per_cm3": 18.06, "volume_Å3_per_atom": 14.48, "magnetic_order": "none", "formation_energy_with_spin_orbit_eV_per_atom": -0.694, "band_gap_with_spin_orbit_eV": 0.0, "states_at_fermi_level_with_spin_orbit_per_eV_per_atom": 0.49, "dimensions_of_bonding": 3, "is_polar": false, "nearest_neighbours_Å": {"Ta–Pt": 2.67, "Ta–Ni": 2.7}, "neighbours": {"Ta": "8 Pt (2 at 2.67, 4 at 2.73 and 2 at 2.85 Å) and 4 Ni (2 at 2.70 and 2 at 2.72 Å) [anticuboctahedron]", "Ni": "4 Ta (2 at 2.70 and 2 at 2.72 Å) and 8 Pt (4 at 2.71, 2 at 2.73 and 2 at 2.80 Å) [anticuboctahedron]", "Pt": "4 Ta (1 at 2.67, 2 at 2.73 and 1 at 2.85 Å), 4 Pt (1 at 2.71, 1 at 2.73 and 2 at 2.78 Å) and 4 Ni (2 at 2.71, 1 at 2.73 and 1 at 2.80 Å) [anticuboctahedron]"}, "shortest_distances_of_other_pairs_Å": {"Ta–Ta": 3.8, "Ni–Ni": 3.85}, "lowest_mixture_of_other_formulas": [{"formula": "TaPt3", "space_group": "P2_1/m", "share_of_atoms": 0.5, "formation_energy_eV_per_atom": -0.769, "structure_is_from": "the Materials Project"}, {"formula": "TaNi2Pt", "space_group": "Pmn2_1", "share_of_atoms": 0.5, "formation_energy_eV_per_atom": -0.537, "structure_is_from": "our own calculations"}], "energy_above_that_mixture_meV_per_atom": -46}, "notes_on_the_results": {"notes": ["The relaxed crystal is itself among the listed phases, one from OQMD.", "No lower state came from starting with parallel or opposed spins."]}, "run_times": {"relaxation_and_ground_state": ["The learned potential PET-OMat, first guess at the structure, which DFT may not use (8 atoms): 8 s on 4 vCPUs (Intel Xeon).", "r²SCAN single point, 8 runs: from 6 s (8 atoms, 256 k-points, light settings) to 29 s (16 atoms, 128 k-points, spin-polarised, light settings) on 4 vCPUs, summing to 2.4 min.", "r²SCAN single point (8 atoms, 256 k-points, spin-polarised, light settings): 3 s on one H100 GPU.", "r²SCAN single point, 2 runs: 10 s (8 atoms, 784 k-points) and 16 s (16 atoms, 128 k-points, spin-polarised, light settings) on 16 vCPUs.", "r²SCAN relaxation, 2 runs (8 atoms): 8 s (336 k-points, 5 steps) and 26 s (784 k-points, 4 steps) on 4 vCPUs.", "r²SCAN single point with band energies (8 atoms, 360 k-points, bands at 320 k-points): 59 s on 4 vCPUs (Intel Xeon Platinum 8124M).", "r²SCAN single point with density of states (8 atoms, 192 k-points, 1,536-point k-mesh for the density of states): 21 s on 4 vCPUs (Intel Xeon 6975P-C).", "r²SCAN+SOC single point with density of states (8 atoms, 192 k-points, 1,536-point k-mesh for the density of states): 54 s on 4 vCPUs (Intel Xeon 6975P-C).", "Together these used 28 vCPU-minutes and 3 s of an H100."]}}